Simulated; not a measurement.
{"formula": "Rb5AtCl4", "space_group": "C2/m", "property": "electric field gradients and quadrupole couplings", "method": {"name": "r²SCAN+rVV10", "program": "dft", "known_error": "In our tests on 74 crystals, 83 quadrupole couplings of various elements lay typically 10% from the measured ones, and within 25% four times in five, though small ones can be far off."}, "notes": ["The gradients are for atoms at rest. Vzz is the tensor's principal value of largest size. A coupling is the size of eQVzz/h, for the isotope's tabulated quadrupole moment Q (Stone, IAEA, INDC(NDS)-0833, 2021). A site's number counts its element's sites in the structure's order.", "Spin–orbit coupling is left out, which can move the gradients at and beside At. In our tests it moved some heavy elements' by next to nothing, and Bi's in Bi₂Se₃ by over half.", "We haven't compared a gradient at At with measurement, so the known error doesn't cover it.", "The remaining notes are on the crystal's structure and ground state.", "Nearly all the compounds of At from which the hull is built are copies of like elements' compounds, so a missing competing phase is likelier than usual.", "Spin–orbit coupling, left out unless a result names it, is strong in At. In our r²SCAN tests it raised four astatides' formation energies by 0.2 eV per At atom, lowered KAtF₄'s by as much, and narrowed the astatides' gaps by up to 0.9 eV.", "The gap in r²SCAN+rVV10 is typically 20 to 30% too narrow, by our tests.", "With spin–orbit coupling a gap in r²SCAN+rVV10 is usually too narrow, so it needn't be nearer the real one than the gap without."], "caution": "Some of these results are doubtful; see the notes after them.", "structure": {"cell": {"a": 15.712, "b": 4.763, "c": 11.67, "beta": 119.31}, "sites": [["Rb", "2a", 0, 0, 0], ["Rb", "4i", 0.2064, 0, 0.8215], ["Rb", "4i", 0.3841, 0, 0.6135], ["At", "2c", 0, 0, 0.5], ["Cl", "4i", 0.2051, 0, 0.2886], ["Cl", "4i", 0.4066, 0, 0.1017]], "relaxed_in": "r²SCAN+rVV10", "starting_structure": "a guess, made by putting other elements into another crystal's structure, with its cell estimated from like compounds, by learned potentials and a fit to DFT's volumes"}, "values": {"sites": {"Rb1": {"Vzz_1e21_V_per_m2": -0.64, "asymmetry": 0.46, "isotope": "87Rb", "quadrupole_coupling_size_MHz": 2.08, "highest_NQR_line_MHz": 1.08}, "Rb2": {"Vzz_1e21_V_per_m2": 1.14, "asymmetry": 0.97, "isotope": "87Rb", "quadrupole_coupling_size_MHz": 3.69, "highest_NQR_line_MHz": 2.12}, "Rb3": {"Vzz_1e21_V_per_m2": 1.63, "asymmetry": 0.4, "isotope": "87Rb", "quadrupole_coupling_size_MHz": 5.28, "highest_NQR_line_MHz": 2.71}, "At": {"Vzz_1e21_V_per_m2": 9.7, "asymmetry": 0.7}, "Cl1": {"Vzz_1e21_V_per_m2": -0.7, "asymmetry": 0.9, "Vzz_axis": "at 56° to its shortest bond (to Rb)", "isotope": "35Cl", "quadrupole_coupling_size_MHz": 1.38, "highest_NQR_line_MHz": 0.78}, "Cl2": {"Vzz_1e21_V_per_m2": -0.66, "asymmetry": 0.17, "Vzz_axis": "at 49° to its shortest bond (to Rb)", "isotope": "35Cl", "quadrupole_coupling_size_MHz": 1.31, "highest_NQR_line_MHz": 0.658}}}, "ground_state": {"method": "r²SCAN+rVV10", "program": "dft", "energy_above_hull_meV_per_atom": 25, "magnetic_order": "none"}, "notes_on_the_results": {"notes": ["By Löwdin's projections, Cl1's p orbital along the axis of Vzz holds 1.94 electrons, and the two across it 1.94 each on average; Cl2's p orbital along the axis of Vzz holds 1.94 electrons, and the two across it 1.94 each on average. These counts move charge from anions to cations, so they compare only between sites with like neighbours, and to about 0.03 electron. In our tests an imbalance of under 0.2 electron followed the gradient poorly.", "Where the asymmetry is near 1, Vzz's sign and axis say little."]}, "run_times": {"this_property": ["r²SCAN+rVV10 single point with electric field gradients (10 atoms, 108 k-points): 14 s on 16 vCPUs (Intel Xeon).", "r²SCAN+rVV10 single point (10 atoms, 108 k-points): 16 s on 16 vCPUs (Intel Xeon).", "Together these used 8.0 vCPU-minutes."]}}